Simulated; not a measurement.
{"formula": "Cu2ZnSiS4", "space_group": "Pc", "property": "doping limits", "method": {"name": "r²SCAN supercells of the charged native defects, at one k-point, corrected for their size, and set against HSE06's band edges", "program": "VASP 6.6.1, with our DFT code for the band edges and the permittivity, and pydefect 0.10.1 for the correction", "known_error": "Where two crystals' limits differed by 0.75 eV or more, the one with the lower value had reached the higher measured carrier density in 26 of 26 p-type pairs, mostly against three oxides, and 36 of 47 n-type ones, and in wide gaps the limits can be too hopeful by 0.7 eV or more."}, "notes": ["The limits are from vacancies of Cu, Zn, Si and S; the vacancy of a whole SiS₄ ion; interstitial Cu, Zn, Si and S; the antisites S on Cu, S on Zn, S on Si, Cu on S, Zn on S, Zn on Cu, Si on Cu, Si on Zn, Cu on Zn, Cu on Si, Zn on Si and Si on S. Of the sites of S, only three were calculated. Net charges are in brackets, with any spin. With its electrons paired, each is taken at its usual charges, or, if it has none, at growing charges of both signs, up to one that is too great for it, and beyond 4 only as far as its ions' full charges lead. Unpaired electrons are tried where one of those states has a level for them. A listed state needn't be the defect's stable one anywhere in the gap, and at a high charge may include carriers that the host traps beside it. No molecular ion was calculated as an interstitial. The supercell has 64 atoms, and its images lie 11.5 Å apart. There, at one mean-value k-point, away from Γ, VASP relaxed 113 defect structures with PBEsol, and then, with r²SCAN, each defect's best at each charge that it held. A relaxation stops, often at its first step in the second functional, once it is predicted to gain under 4 meV more in the first or 8 meV in the second, and that gain is counted. One that runs out of steps may have up to 50 meV left. The size correction (after Kumagai and Oba) uses a static permittivity of 8.5 to 9.0 by axis.", "A limit is the Fermi level at which the first of these native defects costs nothing, and says nothing of whether a dopant dissolves or is shallow.", "Aligned by the mean electrostatic potential, HSE06's valence-band top lies 0.75 eV below r²SCAN's, and its conduction-band bottom 0.15 eV above r²SCAN's, whose gap is 2.15 eV with the supercell's settings. HSE06 can make a gap this wide too narrow, and both limits too hopeful. In our tests the limits were up to 0.7 eV too hopeful in main-group oxides and nitrides, and the gaps fell shortest in salts, while those of titanates and a tantalate were about right. The chemical potentials are bounded by the crystal's competing phases, calculated in our DFT code with r²SCAN at 0 K. Any lower form of its own formula is ignored.", "The remaining notes are on the crystal's structure and ground state.", "r²SCAN puts Cu's and Ag's filled d levels too high, so such a compound's gap is typically 0.6 to 1.1 eV too narrow, and can close."], "structure": {"cell": {"a": 6.112, "b": 6.368, "c": 9.575, "beta": 129.64}, "sites": [["Cu", "2a", 0, 0.1542, 0], ["Cu", "2a", 0.2458, 0.329, 0.7508], ["Zn", "2a", 0.747, 0.3254, 0.2467], ["Si", "2a", 0.5033, 0.1732, 0.499], ["S", "2a", 0.1566, 0.175, 0.5034], ["S", "2a", 0.3762, 0.3297, 0.2586], ["S", "2a", 0.6209, 0.1424, 0.9947], ["S", "2a", 0.8625, 0.3263, 0.7397]], "relaxed_in": "r²SCAN", "starting_structure": "a calculated one from the Materials Project"}, "values": {"host_band_gap_eV": 3.05, "p_type_limit_above_valence_band_eV": 0.32, "n_type_limit_below_conduction_band_eV": 1.67, "growth_for_these_limits": "the best for each doping"}, "ground_state": {"method": "r²SCAN", "program": "our DFT code", "energy_above_hull_meV_per_atom": 0, "magnetic_order": "none"}, "notes_on_the_results": {"notes": ["p-type limit: 0.32 eV, counted from the valence-band top into the gap. With the Fermi level there, Zn on Cu (+) costs nothing. This is in the growth that favours p-type doping most, with chemical potentials, counted from the elements at 0 K, of −0.38 eV for Cu, −1.53 eV for Zn, −1.40 eV for Si and −0.44 eV for S, in equilibrium with solid SiS₂ from the Materials Project, solid ZnS from the Materials Project and solid Cu₃SiS₄ from Alexandria. The limit depends on how stable solid Cu₃SiS₄ really is, for which only a predicted structure was used.", "In that growth, with the Fermi level at the valence-band top, the formation energies, in the order in which the donors would pin it, are −0.32 eV for Zn on Cu (+), 0.36 eV for Si on Zn (2+), 1.41 eV for Si on Cu (3+), 1.48 eV for interstitial Zn (2+), 0.82 eV for interstitial Cu (+), 1.68 eV for the S vacancy (2+), 2.14 eV for Si on Cu (2+, spin 1/2), 4.84 eV for the SiS₄ vacancy (4+), 2.80 eV for Zn on S (2+), 3.19 eV for interstitial Si (2+), 1.66 eV for Si on Zn (+, spin 1/2), 6.11 eV for the SiS₄ vacancy (3+, spin 1/2), 2.15 eV for S on Cu (+), 2.33 eV for Cu on S (+), 2.62 eV for the S vacancy (+, spin 1/2), 2.77 eV for S on Si (+, spin 1/2), 2.85 eV for interstitial Zn (+, spin 1/2), 3.03 eV for S on Zn (+, spin 1/2), 3.52 eV for Zn on S (+, spin 1/2) and 4.54 eV for interstitial Si (+, spin 1/2). Zn on Cu (+) has 4 S at 2.33 to 2.35 Å, where Cu had 4 S at 2.29 Å.", "n-type limit: 1.67 eV, counted from the conduction-band bottom into the gap. With the Fermi level there, Cu on Zn (−) costs nothing. This is in the growth that favours n-type doping most, with chemical potentials, counted from the elements at 0 K, of −0.06 eV for Cu, −0.90 eV for Zn, −0.15 eV for Si and −1.07 eV for S, in equilibrium with solid Cu₄Si from our own calculations, solid SiS₂ from the Materials Project and solid ZnS from the Materials Project. The limit depends on how stable solid Cu₄Si really is, for which only a predicted structure was used.", "In that growth, with the Fermi level at the conduction-band bottom, the formation energies, in the order in which the acceptors would pin it, are −1.67 eV for Cu on Zn (−), −1.59 eV for the Cu vacancy (−), −2.46 eV for the Zn vacancy (2−), −1.76 eV for Zn on Si (2−), −1.46 eV for Cu on Si (3−), −0.97 eV for Cu on Si (2−, spin 1/2), −0.28 eV for the Si vacancy (4−), 0.04 eV for the Si vacancy (3−, spin 1/2), 0.11 eV for the Zn vacancy (−, spin 1/2), 0.22 eV for the S vacancy (2−), 0.30 eV for Si on S (2−), 1.56 eV for Cu on S (3−), 0.60 eV for Zn on Si (−, spin 1/2), 2.59 eV for Zn on S (4−), 2.42 eV for Zn on S (3−, spin 1/2), 1.71 eV for interstitial S (2−), 2.73 eV for interstitial S (3−, spin 1/2), 1.86 eV for Cu on S (2−, spin 1/2), 0.97 eV for Si on S (−, spin 1/2), 1.05 eV for the S vacancy (−, spin 1/2), 2.61 eV for Zn on S (2−), 1.68 eV for Cu on S (−), 2.39 eV for interstitial S (−, spin 1/2) and 2.79 eV for Zn on S (−, spin 1/2). Where a defect costs more at a greater charge, by these energies it never takes that charge with the Fermi level in the gap. Cu on Zn (−) has 4 S at 2.28 Å, where Zn had 4 S at 2.33 Å.", "Interstitial Si (4+), interstitial Si (3+), S on Cu (3+), S on Cu (2+), S on Zn (4+), S on Zn (2+), S on Zn (3+), S on Si (2+), Cu on S (3+), Cu on S (2+), Zn on S (4+) and Zn on S (3+) are left out, since each doesn't hold that charge here, and takes electrons from the valence band or from distant atoms. Whether a defect holds a charge was tested only in PBEsol or r²SCAN, so a state that is left out might be held with the Fermi level between r²SCAN's band edge and HSE06's. The p-type limit lies beyond r²SCAN's own band edge, so such a state could pin the Fermi level sooner. A hole or an electron in a wide orbital that is made of a band's own states is taken to move with that band's edge from r²SCAN to HSE06. The formation energies above include that change, which is 0.75 eV for the SiS₄ vacancy (3+, spin 1/2), 0.75 eV for S on Zn (+, spin 1/2), 0.75 eV for the Zn vacancy (−, spin 1/2), 0.15 eV for interstitial S (3−, spin 1/2) and 0.75 eV for Zn on Si (−, spin 1/2)."]}, "run_times": {"this_property": ["Our DFT code, r²SCAN single point (16 atoms, 36 k-points): 18 s on 4 vCPUs (Intel Xeon Platinum 8488C).", "Our DFT code, HSE06 single point with band energies (16 atoms, 36 k-points, bands at 3 k-points): 1.7 min on 16 vCPUs (AMD EPYC).", "Our DFT code, r²SCAN single point with band energies (16 atoms, 64 k-points, bands at 4 k-points): 24 s on 4 vCPUs (AMD EPYC).", "Our DFT code, r²SCAN DFPT Γ-point phonons, permittivity and Born charges with their ground state (16 atoms, 54 k-points, further k-points of its own for the field's response): 7.7 min on 4 vCPUs (Intel Xeon Platinum 8259CL).", "pydefect, finite-size charge corrections, 157 runs: 1 to 3 s each on 4 vCPUs, summing to 5.3 min.", "Its runs, timed or not, include those on the perfect crystal, and any on an element, but not those behind its hull of competing phases."]}}